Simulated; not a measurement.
{"formula": "K2SrCd2S4", "space_group": "C2/m", "property": "spin–orbit splittings at the band edges", "method": {"name": "r²SCAN with spin–orbit coupling", "program": "dft", "known_error": "In our tests on 11 semiconductors with no atom heavier than tellurium, r²SCAN's split-off energies were typically 5% under the measured ones (in Carrier and Wei, arXiv:cond-mat/0403409), while its gaps are usually too narrow, and its spin splittings have had only one test against measurement (Sakano et al., arXiv:1205.3005)."}, "notes": ["The bands, and so the gap, were made self-consistent with spin–orbit coupling, with no atom moved.", "The crystal has an inversion, which with time reversal keeps every level twofold, so no band's spins are split.", "Coordinates of k are in the reciprocal axes of the conventional cell.", "The remaining notes are on the crystal's structure and ground state.", "The gap in r²SCAN+rVV10 is typically 20 to 30% too narrow, by our tests."], "structure": {"cell": {"a": 15.935, "b": 4.193, "c": 7.743, "beta": 110.49}, "sites": [["K", "4i", 0.121, 0, 0.5434], ["Sr", "2a", 0, 0, 0], ["Cd", "4i", 0.3287, 0, 0.0186], ["S", "4i", 0.2104, 0, 0.1913], ["S", "4i", 0.4807, 0, 0.2504]], "relaxed_in": "r²SCAN+rVV10", "starting_structure": "a calculated one from the Alexandria database"}, "values": {"r²SCAN_gap_without_the_coupling_eV": 2.07, "r²SCAN_gap_with_the_coupling_eV": 2.07, "valence_top_at": "near k = (0, 0.11, 0)", "conduction_bottom_at": "Γ", "valence_spin_splitting_meV": 0, "valence_spin_splitting_coefficient_α_eV_Å": 0, "conduction_spin_splitting_meV": 0, "conduction_spin_splitting_coefficient_α_eV_Å": 0}, "ground_state": {"method": "r²SCAN+rVV10", "program": "dft", "energy_above_hull_meV_per_atom": 32, "magnetic_order": "none"}, "notes_on_the_results": {"notes": ["Without the coupling, neither edge is a threefold level that lies clear of the other bands, so no split-off energy is given."]}, "run_times": {"this_property": ["r²SCAN single point, 2 runs (9 atoms): 13 s (48 k-points) and 23 s (160 k-points) on 4 vCPUs (Intel Xeon).", "r²SCAN single point with band energies, 2 runs (9 atoms, 48 k-points): 16 s (bands at 13 k-points) and 33 s (bands at 88 k-points) on 4 vCPUs (Intel Xeon).", "r²SCAN+SOC single point with band energies (9 atoms, 48 k-points, with a search for the band edges over many further k-points): 22 s on 16 vCPUs (Intel Xeon).", "Together these used 12 vCPU-minutes."]}}